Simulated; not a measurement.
{"formula": "YPdAu2", "space_group": "Pmmn", "property": "Bader charges", "method": {"name": "r²SCAN, with Bader's analysis of the density", "program": "our DFT code", "known_error": "In our tests on over 100 crystals, our DFT code's and VASP's mean charges of an element differed by 0.01 e in the median, and by about 0.3 e at most, in perchlorates, where our DFT code's match a calculation with all the electrons."}, "notes": ["A Bader charge is not an oxidation state: in a salt it's usually smaller, and in an alloy it also counts how the atoms share the space.", "Our own script averages the atoms' charges, and gives any maximum of the density on a bond between two like atoms of a non-metal or metalloid to those atoms.", "Electrons between the atoms, as in an electride, count as an atom's unless the density has a maximum there.", "The values leave out spin–orbit coupling."], "values": {"mean_charges_e": {"Y": 1.81, "Pd": -0.51, "Au": -0.65}, "mean_basin_volumes_Å3": {"Y": 13.6, "Pd": 19.0, "Au": 21.4}}, "structure": {"origin_choice": 2, "cell": {"a": 5.005, "b": 5.655, "c": 5.317}, "sites": [["Y", "2a", 0.25, 0.25, 0.1502], ["Pd", "2b", 0.25, 0.75, 0.1769], ["Au", "4e", 0.25, 0.5023, 0.662]], "relaxed_in": "r²SCAN", "starting_structure": "a calculated one, made by putting other elements into a structure from the Materials Project or the Crystallography Open Database and relaxing it with the learned potential PET-OMat"}, "ground_state": {"method": "r²SCAN", "program": "our DFT code", "energy_above_hull_meV_per_atom": 3, "magnetic_order": "none"}, "run_times": {"this_property": ["Our DFT code, r²SCAN single point with Bader charges (8 atoms, 588 k-points): 36 s on 4 vCPUs (AMD EPYC)."]}}